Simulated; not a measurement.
{"formula": "LiBaTl4", "space_group": "Cmcm", "property": "relaxed structure and formation energy", "method": {"name": "r²SCAN", "program": "our DFT code", "known_error": "On alloys and other crystals with few anions or none in our tests, it missed measured formation enthalpies by 0.05 eV per atom and volumes by 1.5% on average. Its competing phases and elements may have used any of our builds. Put on one zero, their energies agreed within 0.13 meV per atom in nine of ten, but about one magnetic run in fifty ended in another state."}, "notes": ["A learned potential took the relaxation's first steps, and DFT finished it. No distortion of lower symmetry was looked for, except any that an order of spins or orbitals brings, so the crystal may be unstable against one.", "The values with spin–orbit coupling rest on a further run, with no atom moved. All the others leave it out. In our tests on six compounds, our DFT code and VASP differed by 0.01 eV per atom on average in the coupling's effect on the formation energy.", "The hull is built from a list of measured and predicted phases of these elements, in the same method. Most of those were relaxed by a learned potential and then loosely by DFT, which in a few left the potential's cell as it was.", "Without spin–orbit coupling, which lowers free atoms of Tl, Pb, Bi and Po, the cohesive energy is too high.", "The states at the Fermi level are averaged over about 0.1 eV.", "A label such as Tl1 counts that element's sites, in the structure's order.", "The formation energy is relative to bcc Li, bcc Ba and hcp Tl.", "Our list of phases has no other structure of this formula, so none was compared."], "structure": {"cell": {"a": 4.843, "b": 18.396, "c": 7.777}, "sites": [["Li", "4c", 0, 0.2703, 0.25], ["Ba", "4c", 0, 0.6181, 0.25], ["Tl", "4a", 0, 0, 0], ["Tl", "4c", 0, 0.4237, 0.25], ["Tl", "8f", 0, 0.1847, 0.5538]], "relaxed_in": "r²SCAN", "before_relaxation": {"source": "a calculated one from the Alexandria database", "space_group": "Cmcm", "cell": {"a": 4.852, "b": 18.588, "c": 7.88}, "sites": [["Li", "4c", 0, 0.2703, 0.25], ["Ba", "4c", 0, 0.6178, 0.25], ["Tl", "4a", 0, 0, 0], ["Tl", "4c", 0, 0.4237, 0.25], ["Tl", "8f", 0, 0.1857, 0.5519]]}}, "values": {"formation_energy_eV_per_atom": -0.328, "energy_above_hull_meV_per_atom": 20, "cohesive_energy_eV_per_atom": 2.32, "band_gap_eV": 0.0, "states_at_fermi_level_per_eV_per_atom": 0.45, "unenhanced_sommerfeld_coefficient_mJ_per_K2_per_mol_of_atoms": 1.05, "density_g_per_cm3": 9.22, "volume_Å3_per_atom": 28.87, "magnetic_order": "none", "formation_energy_with_spin_orbit_eV_per_atom": -0.37, "band_gap_with_spin_orbit_eV": 0.0, "states_at_fermi_level_with_spin_orbit_per_eV_per_atom": 0.42, "dimensions_of_bonding": 3, "is_polar": false, "nearest_neighbours_Å": {"Li–Tl": 2.82, "Tl–Tl": 3.05, "Ba–Tl": 3.58}, "neighbours": {"Li": "7 Tl (1 at 2.82, 2 at 2.84 and 4 at 2.98 Å) and 2 Ba at 3.70 Å", "Ba": "13 Tl at 3.58 to 3.96 Å and 2 Li at 3.70 Å", "Tl1": "6 Tl (4 at 3.41 and 2 at 3.42 Å) and 4 Ba at 3.79 Å", "Tl2": "1 Li at 2.82 Å, 8 Tl (4 at 3.41 and 4 at 3.49 Å) and 3 Ba (1 at 3.58 and 2 at 3.96 Å) [cuboctahedron]", "Tl3": "3 Li (1 at 2.84 and 2 at 2.98 Å), 6 Tl (1 at 3.05 and 5 at 3.42 to 3.51 Å) and 3 Ba (2 at 3.60 and 1 at 3.94 Å)"}, "lowest_mixture_of_other_formulas": [{"formula": "Ba3Tl11", "space_group": "Immm", "share_of_atoms": 0.467, "formation_energy_eV_per_atom": -0.346, "structure_is_from": "Alexandria"}, {"formula": "LiTl", "space_group": "Pm-3m", "share_of_atoms": 0.333, "formation_energy_eV_per_atom": -0.251, "structure_is_from": "the Materials Project"}, {"formula": "BaTl2", "space_group": "P6_3/mmc", "share_of_atoms": 0.2, "formation_energy_eV_per_atom": -0.514, "structure_is_from": "the Materials Project"}], "energy_above_that_mixture_meV_per_atom": 20}, "notes_on_the_results": {"notes": ["The relaxed crystal is itself among the listed phases, one from Alexandria.", "No moments survive from a start with parallel spins."]}, "run_times": {"relaxation_and_ground_state": ["The learned potential PET-MAD, first guess at the structure, which DFT may not use (12 atoms): 10 s on 4 vCPUs (AMD EPYC).", "Our DFT code, r²SCAN single point, 2 runs (12 atoms): 13 s (135 k-points, light settings) and 31 s (36 k-points, spin-polarised) on 4 vCPUs (Intel Xeon).", "Our DFT code, r²SCAN single point, 2 runs (12 atoms): 9 s (135 k-points, spin-polarised, light settings) and 16 s (320 k-points) on 16 vCPUs (Intel Xeon).", "Our DFT code, r²SCAN relaxation (12 atoms, 144 k-points, 4 steps): 14 s on 16 vCPUs (Intel Xeon).", "Our DFT code, r²SCAN single point with band energies (12 atoms, 160 k-points, bands at 152 k-points): 9 s on 16 vCPUs (AMD EPYC).", "Our DFT code, r²SCAN single point with density of states (12 atoms, 48 k-points, 384-point k-mesh for the density of states): 12 s on 16 vCPUs (Intel Xeon).", "Our DFT code, r²SCAN+SOC single point with density of states (12 atoms, 48 k-points, 384-point k-mesh for the density of states): 2.4 min on 16 vCPUs (Intel Xeon).", "Together these used 58 vCPU-minutes."]}}